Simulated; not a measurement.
{"film": "amorphous InGaZnO₄", "defect": "an oxygen vacancy", "method": "Plane-wave PAW DFT in VASP 6.6.1, with the potentials In_d, Ga_d_GW, Zn, O and H, at 450 eV, in a periodic amorphous cell of about 72 metal atoms, made self-consistent at the one k-point (¼, ¼, ¼). Each run begins with a rough one in PBEsol, which in a charged cell gives a BRMIX warning, as it starts from neutral atoms. Every run is a single point at a structure that r²SCAN relaxed in our DFT code, in a cell that a learned potential had quenched. A defect's structure is a minimum from a search about one site. It needn't be the lowest there, nor its charge the stable one. The cell has one defect for about 100 O, and a uniform background cancels any charge. Its O are matched to the perfect film's by the least movement, which also names any vacant site, and a distance from the defect is from the nearest of that site and its H. The O K edge is the absorption of X-rays by one O's 1s electron, in the dipole approximation, as the mean of three polarisations. The cell is made self-consistent, without spin, with a whole 1s electron or half of one taken from that O and from the cell, in the meta-GGA r²SCAN or LAK. With that density held, the empty levels are found at four special k-points. A line's energy is its level, plus the cost in total energy of the whole hole in the same functional, plus one constant for each method, which puts crystalline ZnO's highest peak at 537.6 eV, the median of seven published spectra, which span 1.1 eV. Lines are Gaussians, 1 eV wide at half height, and there are no vibrations or excitations of a second electron. Everything is for 528 to 548 eV. The edge is where the cross-section first reaches 0.25 Mb, the mean energy is weighted by it, and a peak is a maximum that stands out by 3% of the highest. An initial-state shift is the depth of r²SCAN's 1s level with no hole, less the mean in the perfect cell. For that, the levels of the half of the atoms that lie furthest from the defect are aligned with the perfect cell's. The O is the hydroxyl's, or at a vacancy the one within 4 Å whose level the vacancy changes most, up or down. It's compared with the O at the same site of the perfect film. A film's spectrum would be the mean over all its O. In, Ga and Zn count as bonded to O within 2.65, 2.35 and 2.5 Å, and to H within 2.45, 2.2 and 2.25, and H to O within 1.3.", "film's_making": "The film is modelled by 8 cubic, periodic and stoichiometric cells of 168 atoms, with no surface and no hydrogen of their own. A learned potential cooled each from a melt, at 10 K/ps from 1,900 to 700 K, at no pressure. r²SCAN relaxed the cells to zero pressure, though a cube keeps a shear stress of about 1 GPa, and aged them: it put a vacancy (neutral, and +2) or a proton at each O, or a hydride beside each metal atom, relaxed, undid that and relaxed again, and kept any form that was over 0.04 eV lower with no O–O or metal–metal bond. A wider search can still find lower ones. A sputtered or ALD film isn't made so, and its structure may differ.", "known_errors": "At three sites in r²SCAN with a whole hole, a 3×3×3 mesh in place of the four k-points changed the cross-section by 1% on average, and moved the edge and peaks by at most 0.1 eV, though a faint peak can come or go. No larger cell was tried, and no second code has repeated a spectrum.", "lab_check": "Six measured peaks of crystalline β-Ga₂O₃, In₂O₃ and Mg(OH)₂ were compared with our nearest ones. On the scale that we had fixed beforehand, from the highest peaks of ZnO and MgO, r²SCAN's with a whole hole were 1.0 eV off on average, or 30% of the peaks' spacing, which misses our bar of 15%. That matched different peaks of MgO, so after seeing the spectra we set the scale here on ZnO alone. On it the miss is 0.5 eV (15%) with a whole hole in either functional, which is no fresh test. Half a hole does as well on the oxides, but gives no separate first peak in the hydroxide. The heights weren't checked, and we found no measured spectrum of a film like these or of a defect.", "series": "O K edges: oxygen vacancies in amorphous InGaZnO₄", "cell": {"name": "cell 6, site 149", "atoms_with_no_defect": "In24 Ga24 Zn24 O96", "side_Å": 12.75, "film's_density_g/cm³": 5.84}, "charge": "0", "metals_about_the_vacant_site_in_the_perfect_film": "In3Ga", "atoms_within_4_Å_of_the_defect_or_described_below,_by_their_numbers_in_this_cell,_xyz_in_Å": "the vacant site: 0.00 0.00 0.00; In 19: 0.86 -0.80 -1.30; In 18: -1.91 0.36 -0.61; In 4: -0.13 -0.22 2.23; Ga 27: 1.08 2.17 -0.13; O 152: 0.63 1.73 1.69; O 112: 1.47 1.26 -1.69; O 145: -1.98 0.72 1.64; O 99: -0.72 2.74 -0.43; O 144: 1.24 -2.66 -0.37; O 78: 1.84 -1.10 2.18; O 97: -0.54 -2.32 2.04; Ga 33: 1.26 -2.68 1.45; O 72: -0.24 -1.35 -3.03; Zn 50: -2.12 -2.50 1.00; O 141: -3.18 -1.29 -0.06; In 9: -1.25 2.83 1.75; O 80: -2.11 0.81 -2.76; O 158: 3.61 0.72 0.78; O 98: 3.12 -1.17 -1.84; Zn 51: -0.98 2.64 -2.76", "about_this_form": ["In r²SCAN this form's highest filled level lies 0.3 to 0.7 eV under the conduction edge. "], "O": "atom 152", "is": "the most changed O within 4 Å", "neighbours_(and_how_many_O_each_metal_has)": "Ga at 1.93 Å (4 O), In at 2.16 Å (5 O), In at 2.17 Å (6 O), In at 2.34 Å (6 O)", "from_the_defect_Å": 2.5, "in_the_perfect_film": "Ga at 1.99 Å (5 O), In at 2.12 Å (6 O), In at 2.19 Å (6 O), In at 2.19 Å (6 O)", "moved_from_there_Å": 0.18, "initial-state_shift_in_r²SCAN_eV": 0.28, "of_which_the_change_from_the_perfect_film_eV": 0.46, "absorption_in_the_perfect_film": {"cross-section_in_Mb_at_every_0.5_eV_from_528_eV": {"r²SCAN, whole hole": "0.00 0.00 0.00 0.00 0.00 0.01 0.03 0.08 0.17 0.32 0.51 0.82 1.16 1.25 0.99 0.73 0.63 0.61 0.64 0.72 0.78 0.74 0.69 0.72 0.77 0.74 0.71 0.63 0.54 0.44 0.36 0.31 0.29 0.27 0.24 0.24 0.27 0.32 0.35 0.35 0.39", "r²SCAN, half a hole": "0.00 0.00 0.00 0.00 0.01 0.03 0.06 0.12 0.21 0.30 0.47 0.76 1.05 1.20 1.10 0.89 0.74 0.70 0.73 0.80 0.85 0.91 0.92 0.89 0.87 0.92 0.93 0.86 0.75 0.60 0.50 0.45 0.38 0.31 0.29 0.31 0.34 0.36 0.37 0.41 0.45", "LAK, whole hole": "0.00 0.00 0.00 0.00 0.00 0.01 0.03 0.08 0.17 0.31 0.48 0.78 1.14 1.22 0.97 0.72 0.63 0.60 0.61 0.67 0.74 0.70 0.65 0.67 0.72 0.72 0.70 0.62 0.53 0.45 0.36 0.32 0.30 0.27 0.24 0.24 0.27 0.32 0.35 0.35 0.38"}, "peaks_in_eV_(and_Mb)": {"r²SCAN, whole hole": "534.3 (1.26), 538.0 (0.78), 540.0 (0.77)", "r²SCAN, half a hole": "534.5 (1.20), 538.8 (0.92), 540.8 (0.94)", "LAK, whole hole": "534.3 (1.24), 538.0 (0.74), 540.1 (0.73)"}, "edge_eV": {"r²SCAN, whole hole": 532.3, "r²SCAN, half a hole": 532.25, "LAK, whole hole": 532.31}, "mean_energy_eV": {"r²SCAN, whole hole": 538.61, "r²SCAN, half a hole": 538.9, "LAK, whole hole": 538.64}}, "absorption_with_the_defect": {"cross-section_in_Mb_at_every_0.5_eV_from_528_eV": {"r²SCAN, whole hole": "0.00 0.00 0.00 0.00 0.00 0.00 0.03 0.11 0.30 0.55 0.71 0.92 1.09 1.05 0.93 0.77 0.64 0.57 0.59 0.66 0.73 0.73 0.68 0.64 0.69 0.68 0.57 0.50 0.45 0.41 0.36 0.30 0.28 0.30 0.31 0.29 0.29 0.33 0.35 0.36 0.39", "r²SCAN, half a hole": "0.00 0.00 0.00 0.00 0.00 0.03 0.08 0.20 0.38 0.51 0.62 0.86 1.08 1.14 1.07 0.94 0.76 0.67 0.70 0.76 0.87 0.91 0.86 0.86 0.89 0.80 0.69 0.64 0.61 0.53 0.42 0.37 0.37 0.37 0.35 0.34 0.37 0.39 0.39 0.41 0.45", "LAK, whole hole": "0.00 0.00 0.00 0.00 0.00 0.00 0.03 0.12 0.31 0.54 0.69 0.87 1.05 1.03 0.91 0.75 0.62 0.56 0.57 0.63 0.70 0.71 0.65 0.60 0.65 0.65 0.56 0.49 0.45 0.42 0.37 0.30 0.28 0.29 0.30 0.29 0.29 0.32 0.35 0.36 0.39"}, "peaks_in_eV_(and_Mb)": {"r²SCAN, whole hole": "534.1 (1.10), 538.2 (0.74), 540.2 (0.70)", "r²SCAN, half a hole": "534.4 (1.14), 538.4 (0.91), 539.9 (0.89)", "LAK, whole hole": "534.2 (1.06), 538.3 (0.71), 540.3 (0.67)"}, "edge_eV": {"r²SCAN, whole hole": 531.89, "r²SCAN, half a hole": 531.66, "LAK, whole hole": 531.87}, "mean_energy_eV": {"r²SCAN, whole hole": 538.44, "r²SCAN, half a hole": 538.64, "LAK, whole hole": 538.47}}, "change_from_the_perfect_film_eV": {"edge": {"r²SCAN, whole hole": -0.41, "r²SCAN, half a hole": -0.59, "LAK, whole hole": -0.44}, "mean energy": {"r²SCAN, whole hole": -0.16, "r²SCAN, half a hole": -0.27, "LAK, whole hole": -0.18}}, "run_times": ["r²SCAN ground state, with core levels and field gradients, in VASP, 2 runs (167 to 168 atoms): 497 to 844 s each on 16 vCPUs (AMD EPYC, Intel Xeon).", "r²SCAN single point with a core hole, and its absorption at that density, in VASP, 2 runs (167 to 168 atoms): 1,927 to 2,408 s each on 16 vCPUs (AMD EPYC).", "r²SCAN single point with half a core hole, and its absorption at that density, in VASP, 2 runs (167 to 168 atoms): 2,237 to 2,445 s each on 16 vCPUs (AMD EPYC).", "LAK single point with a core hole, and its absorption at that density, in VASP, 2 runs (167 to 168 atoms): 2,384 to 3,123 s each on 16 vCPUs (AMD EPYC, Intel Xeon).", "LAK ground state, with core levels and field gradients, in VASP, 2 runs (167 to 168 atoms): 631 to 847 s each on 16 vCPUs (AMD EPYC, Intel Xeon)."]}